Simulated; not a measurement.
{"formula": "Sc2ZrNbN4", "space_group": "P2/m", "property": "electric field gradients and quadrupole couplings", "method": {"name": "r²SCAN", "program": "dft", "known_error": "In our tests on 74 crystals, 83 quadrupole couplings of various elements lay typically 10% from the measured ones, and within 25% four times in five, though small ones can be far off."}, "notes": ["The gradients are for atoms at rest. Vzz is the tensor's principal value of largest size. A coupling is the size of eQVzz/h, for the isotope's tabulated quadrupole moment Q (Stone, IAEA, INDC(NDS)-0833, 2021). A site's number counts its element's sites in the structure's order."], "caution": "Some of these results are doubtful; see the notes after them.", "values": {"sites": {"Sc1": {"Vzz_1e21_V_per_m2": 0.27, "asymmetry": 0.1, "isotope": "45Sc", "quadrupole_coupling_size_MHz": 1.43, "highest_NQR_line_MHz": 0.307}, "Sc2": {"Vzz_1e21_V_per_m2": 0.34, "asymmetry": 0.53, "isotope": "45Sc", "quadrupole_coupling_size_MHz": 1.8, "highest_NQR_line_MHz": 0.373}, "Zr": {"Vzz_1e21_V_per_m2": -1.4, "asymmetry": 0.55, "isotope": "91Zr", "quadrupole_coupling_size_MHz": 5.98, "highest_NQR_line_MHz": 1.7}, "Nb": {"Vzz_1e21_V_per_m2": -1.64, "asymmetry": 0.97, "Vzz_axis": "at 51° to its shortest bond (to N)", "isotope": "93Nb", "quadrupole_coupling_size_MHz": 12.7, "highest_NQR_line_MHz": 1.95}, "N1": {"Vzz_1e21_V_per_m2": 0.73, "asymmetry": 0.08, "isotope": "14N", "quadrupole_coupling_size_MHz": 0.36, "highest_NQR_line_MHz": 0.277}, "N2": {"Vzz_1e21_V_per_m2": -0.68, "asymmetry": 0.27, "isotope": "14N", "quadrupole_coupling_size_MHz": 0.338, "highest_NQR_line_MHz": 0.277}}}, "structure": {"cell": {"a": 5.476, "b": 3.162, "c": 5.529, "beta": 109.3}, "sites": [["Sc", "1a", 0, 0, 0], ["Sc", "1e", 0.5, 0.5, 0], ["Zr", "1f", 0, 0.5, 0.5], ["Nb", "1g", 0.5, 0, 0.5], ["N", "2m", 0.2522, 0, 0.7505], ["N", "2n", 0.2529, 0.5, 0.2504]], "relaxed_in": "r²SCAN", "starting_structure": "a calculated one from the Alexandria database"}, "ground_state": {"method": "r²SCAN", "program": "dft", "energy_above_hull_meV_per_atom": 85, "magnetic_order": "none"}, "notes_on_the_results": {"notes": ["By Löwdin's projections, Nb's d orbitals hold 3.81 electrons, and dxy + dx²−y² − (dxz + dyz)/2 − dz² is −0.05, with z along the axis of Vzz. These counts move charge from anions to cations, so they compare only between sites with like neighbours, and to about 0.03 electron. A positive imbalance makes Vzz more positive, but uneven p orbitals, which aren't counted, often outweigh it.", "At Sc1, Sc2, Zr, N1 and N2, a coarser mesh of k-points may change the gradient by up to a quarter, or by 0.04 × 10²¹ V/m² where it is small.", "Where the asymmetry is near 1, Vzz's sign and axis say little."]}, "run_times": {"this_property": ["r²SCAN single point with electric field gradients, 2 runs (8 atoms): 19 s (1,920 k-points) and 36 s (4,290 k-points) on 16 vCPUs (Intel Xeon).", "r²SCAN single point (8 atoms, 960 k-points): 12 s on 16 vCPUs (Intel Xeon).", "Together these used 18 vCPU-minutes."]}}